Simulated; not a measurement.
{"formula": "Cs3InO3", "space_group": "P2_1/c", "property": "electric field gradients and quadrupole couplings", "method": {"name": "r²SCAN+rVV10", "program": "our DFT code", "known_error": "In our tests on 74 crystals, 83 quadrupole couplings of various elements lay typically 10% from the measured ones, and within 25% four times in five, though small ones can be far off."}, "notes": ["The gradients are for atoms at rest. Vzz is the tensor's principal value of largest size. A coupling is the size of eQVzz/h, for the isotope's tabulated quadrupole moment Q (Stone, IAEA, INDC(NDS)-0833, 2021). A site's number counts its element's sites in the structure's order.", "Spin–orbit coupling is left out, which can move the gradients at and beside In. In our tests it moved some heavy elements' by next to nothing, and Bi's in Bi₂Se₃ by over half.", "The remaining notes are on the crystal's structure and ground state.", "The gap in r²SCAN+rVV10 is typically 20 to 30% too narrow, by our tests."], "caution": "Some of these results are doubtful; see the notes after them.", "values": {"sites": {"Cs1": {"Vzz_1e21_V_per_m2": -4.96, "asymmetry": 0.67, "isotope": "133Cs", "quadrupole_coupling_size_MHz": 0.411, "highest_NQR_line_MHz": 0.084}, "Cs2": {"Vzz_1e21_V_per_m2": -5.29, "asymmetry": 0.52, "isotope": "133Cs", "quadrupole_coupling_size_MHz": 0.438, "highest_NQR_line_MHz": 0.091}, "Cs3": {"Vzz_1e21_V_per_m2": 9.71, "asymmetry": 0.62, "isotope": "133Cs", "quadrupole_coupling_size_MHz": 0.806, "highest_NQR_line_MHz": 0.166}, "In": {"Vzz_1e21_V_per_m2": 16.1, "asymmetry": 0.26, "Vzz_axis": "at 86° to its shortest bond (to O)", "isotope": "115In", "quadrupole_coupling_size_MHz": 301, "highest_NQR_line_MHz": 49.9}, "O1": {"Vzz_1e21_V_per_m2": -5.38, "asymmetry": 0.96, "isotope": "17O", "quadrupole_coupling_size_MHz": 3.33, "highest_NQR_line_MHz": 0.888}, "O2": {"Vzz_1e21_V_per_m2": 7.65, "asymmetry": 0.13, "isotope": "17O", "quadrupole_coupling_size_MHz": 4.74, "highest_NQR_line_MHz": 1.42}, "O3": {"Vzz_1e21_V_per_m2": 6.93, "asymmetry": 0.28, "isotope": "17O", "quadrupole_coupling_size_MHz": 4.29, "highest_NQR_line_MHz": 1.27}}}, "structure": {"cell": {"a": 8.149, "b": 7.226, "c": 11.713, "beta": 95.13}, "sites": [["Cs", "4e", 0.045, 0.1184, 0.1558], ["Cs", "4e", 0.3524, 0.1709, 0.9294], ["Cs", "4e", 0.3751, 0.6789, 0.8063], ["In", "4e", 0.1565, 0.5833, 0.0676], ["O", "4e", 0.0991, 0.0528, 0.4077], ["O", "4e", 0.2497, 0.6596, 0.5412], ["O", "4e", 0.2901, 0.0617, 0.6928]], "relaxed_in": "r²SCAN+rVV10", "starting_structure": "a calculated one from the Materials Project"}, "ground_state": {"method": "r²SCAN+rVV10", "program": "our DFT code", "energy_above_hull_meV_per_atom": 0, "magnetic_order": "none"}, "notes_on_the_results": {"notes": ["By Löwdin's projections, In's p orbital along the axis of Vzz holds 0.41 electrons, and the two across it 0.44 each on average. These counts move charge from anions to cations, so they compare only between sites with like neighbours, and to about 0.03 electron. In our tests an imbalance of under 0.2 electron followed the gradient poorly.", "Where the asymmetry is near 1, Vzz's sign and axis say little.", "The remaining notes are on the crystal's structure and ground state.", "An estimate puts this formula's other structure higher. It rests on a stored DFT result in ABINIT's r²SCAN, shifted by a fit to the scale of our DFT code's r²SCAN+rVV10. Only the shift depends on a structure that a learned potential relaxed."]}, "run_times": {"this_property": ["Our DFT code, r²SCAN+rVV10 single point with electric field gradients (28 atoms, 60 k-points): 24 s on 16 vCPUs (AMD EPYC).", "Our DFT code, r²SCAN+rVV10 single point (28 atoms, 60 k-points): 29 s on 16 vCPUs (AMD EPYC).", "Together these used 14 vCPU-minutes."]}}